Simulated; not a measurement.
{"formula": "Zr2CoRh", "space_group": "Pmn2_1", "property": "magnetic ground state among collinear orders", "method": {"name": "r²SCAN", "program": "dft", "known_error": "On metals of V to Ni other than oxides and halides in our tests, it told rightly whether a magnet has a net moment or is an antiferromagnet in 82 of 96, made strong magnets' net moments 14% too large on average, and gave moments to 13 of 22 that have no magnetic order. Its competing phases and elements may have used any of our builds. Put on one zero, their energies agreed within 0.13 meV per atom in nine of ten, but about one magnetic run in fifty ended in another state."}, "notes": ["The moments are spins alone, and a site's is that within a sphere whose radius is about 0.4 of its atom's shortest bond.", "A label such as Zr1 counts that element's sites, in the structure's order.", "r²SCAN puts the magnetic metals Cr, Fe and Co too low in energy beside many of their compounds, so one that has been made can seem unstable, most of all where that element is among its competing phases.", "Plain r²SCAN's moments in the antiferromagnetic metals that we tested were about right where the measured ones are large, but 1 to 2 μB too high where those are about 2 μB or less. Plain r²SCAN also gives moments, small or large, to many metals that have no magnetic order."], "caution": "Some of these results are doubtful; see the notes after them.", "values": {"magnetic_order": "antiferromagnetic", "kind_of_order_is_decided_in_this_method": true, "net_moment_μB_per_formula_unit": 0.0, "site_moments_μB": {"Zr1": [0.03, -0.03], "Zr2": [0.06, -0.06], "Co": [0.99, -0.99], "Rh": [0.04, -0.04]}, "list_of_orders": [{"order": "the ground state's order (spins opposed in all of the Co–Co pairs at 4.19 Å, all at 4.94 Å and none at 6.07 Å)", "energy_meV_per_magnetic_atom": -31}, {"order": "spins opposed in all of the Co–Co pairs at 4.19 Å, none at 4.94 Å and all at 6.07 Å", "energy_meV_per_magnetic_atom": -29}, {"order": "spins opposed in half of the Co–Co pairs at 4.19 Å, half at 4.94 Å and none at 6.07 Å", "energy_meV_per_magnetic_atom": -17.6}, {"order": "spins opposed in half of the Co–Co pairs at 4.19 Å, half at 4.94 Å and all at 6.07 Å", "energy_meV_per_magnetic_atom": -15.4}, {"order": "parallel spins on Co (0.4 μB on Co)", "energy_meV_per_magnetic_atom": 0}]}, "structure": {"cell": {"a": 4.373, "b": 6.084, "c": 5.195}, "sites": [["Zr", "2a", 0, 0.0724, 0], ["Zr", "2a", 0, 0.5771, 0.2225], ["Co", "2a", 0, 0.2026, 0.5305], ["Rh", "2a", 0, 0.7025, 0.7037]], "relaxed_in": "r²SCAN", "starting_structure": "a calculated one from the Open Quantum Materials Database"}, "ground_state": {"method": "r²SCAN", "program": "dft", "energy_above_hull_meV_per_atom": 80}, "notes_on_the_results": {"notes": ["By their coarse meshes of k-points, the list's energies can be several meV off.", "Spins are opposed in all of the Co–Co pairs at 4.20 Å and in none at 4.37 Å. The spins form alternating (001) layers, 2.6 Å apart.", "This is the lowest state found from 12 collinear starts. The list's distances and energies, per Co, are from rougher runs with fewer k-points, on the structure relaxed from parallel spins. With the two compared states relaxed and with the full k-points, this state lies 34 meV per Co below the state whose large Co spins are parallel. The list leaves out further states, from −10.1 up."]}}